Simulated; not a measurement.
{"formula": "C8H10O8P2U", "space_group": "P2_1/c", "property": "lattice thermal conductivity", "of": {"temperature_K": 300}, "method": {"name": "the phonons' Boltzmann equation with three-phonon, four-phonon and isotope scattering, and wave-like tunnelling between branches, on forces from r²SCAN+rVV10", "program": "The DFT code, phono3py 4.13 and FourPhonon 1.3, with our own scripts for the force constants", "known_error": "In our test of r²SCAN near 300 K on 7 crystals with such strongly damped phonons, it was typically a factor of 1.4 from the measured value, and mostly too low. None of those was a metal or a magnet, or held hydrogen."}, "notes": ["The conductivity is a mean over directions, for the perfect lattice as it is at 0 K, whether or not that survives to this temperature.", "The force constants were fitted to the forces in 70 randomly displaced supercells, with Born charges found by perturbation theory with r²SCAN.", "The strongest bonds set the cubic forces' share, which says little of a loosely held atom.", "The carriers' medians are weighted by the heat that each mode carries, and that of the free path needn't be the product of the other two. These medians follow whichever modes still carry the heat, so more scattering can raise them.", "Branches are counted from the lowest at each wavevector.", "The phonons' mesh has 75 wavevectors, and a listed mode's share of the heat is that of all its equivalent wavevectors together. The modes nearest Γ also stand for the longer waves that the mesh misses, so their shares, and those of the lowest frequencies, depend on the mesh. The four-phonon rates are sampled at random, so the lifetime and share of a mode that is scattered mostly that way can be far off.", "Tunnelling between branches is in the conductivity, and is left out of the shares of the heat and of the medians.", "Hydrogen's zero-point motion is large, and its effect on the force constants is left out. In our test, r²SCAN gave LiH 1.5 times its measured conductivity, and NaH 3 times a pressed pellet's.", "An element's sites are numbered in the order in which the structure lists them.", "Wavevectors q are in the reciprocal axes of the conventional cell.", "The vibrations are calculated without spin–orbit coupling, which can shift them with such heavy atoms.", "The remaining notes are on the crystal's structure and ground state.", "The gap in r²SCAN+rVV10 is typically 20 to 30% too narrow, by our tests.", "With spin–orbit coupling a gap in r²SCAN+rVV10 is usually too narrow, so it needn't be nearer the real one than the gap without."], "caution": "Some of these results are doubtful; see the notes after them.", "structure": {"cell": {"a": 10.985, "b": 6.29, "c": 8.98, "beta": 95.02}, "sites": [["U", "2a", 0, 0, 0], ["H", "4e", 0.1569, 0.0524, 0.475], ["H", "4e", 0.3127, 0.1547, 0.8698], ["H", "4e", 0.3453, 0.6615, 0.1669], ["H", "4e", 0.4045, 0.6032, 0.7504], ["H", "4e", 0.4342, 0.1373, 0.5605], ["C", "4e", 0.358, 0.7481, 0.2727], ["C", "4e", 0.3947, 0.0859, 0.9265], ["C", "4e", 0.4301, 0.62, 0.391], ["C", "4e", 0.4638, 0.2037, 0.0341], ["P", "4e", 0.2065, 0.6821, 0.8132], ["O", "4e", 0.0488, 0.23, 0.4746], ["O", "4e", 0.1336, 0.6165, 0.3375], ["O", "4e", 0.1495, 0.5411, 0.6883], ["O", "4e", 0.2247, 0.5489, 0.962]], "relaxed_in": "r²SCAN+rVV10", "starting_structure": "a measured one from the Crystallography Open Database"}, "values": {"conductivity_W_per_m_K": 1.2, "conductivity_by_axis_W_per_m_K": {"a": 1.3, "b": 1.2, "c": 1.0}, "principal_conductivities_W_per_m_K": [0.87, 1.2, 1.5], "isotopically_pure_conductivity_W_per_m_K": 1.2, "conductivity_in_100_nm_grains_W_per_m_K": 1.1, "conductivity_by_axis_within_one_100_nm_grain_W_per_m_K": {"a": 1.2, "b": 1.1, "c": 0.91}, "frequency_below_which_heat_is_carried_in_100_nm_grains_cm-1": {"50%": 34, "90%": 186}, "percent_of_heat_by_the_lowest_three_branches_in_100_nm_grains": 63, "lattice_thermal_diffusivity_mm2_per_s": 0.69, "isochoric_heat_capacity_MJ_per_m3_K": 1.72, "heat_carriers": {"median_free_path_nm": 14, "median_speed_km_per_s": 1.7, "median_lifetime_ps": 6.7, "percent_of_heat_capacity_that_carries_half_the_heat": 0.55}, "frequency_below_which_heat_is_carried_cm-1": {"50%": 31, "90%": 164}, "percent_of_heat_by_frequency_cm-1": {"0 to 25": 25, "25 to 50": 45, "50 to 75": 8, "75 to 100": 5, "100 to 125": 3, "125 to 150": 2, "150 to 175": 2, "175 to 200": 2, "200 to 225": 1, "225 to 250": 1, "over 250": 5}, "percent_of_heat_by_branch": {"1": 23, "2": 25, "3": 20, "4": 3, "5": 3, "6": 3, "7 to 174": 23}, "modes_that_carry_the_most_heat": [{"branch": 2, "at": "q = (0, 0, 1/5)", "equivalent_wavevectors": 2, "frequency_cm-1": 17, "speed_km_per_s": 2.5, "lifetime_ps": 27, "percent_of_heat": 7.1}, {"branch": 3, "at": "q = (0, 0, 1/5)", "equivalent_wavevectors": 2, "frequency_cm-1": 28, "speed_km_per_s": 4.1, "lifetime_ps": 9.1, "percent_of_heat": 6.3}, {"branch": 3, "at": "q = (1/3, 0, 0)", "equivalent_wavevectors": 2, "frequency_cm-1": 44, "speed_km_per_s": 3.6, "lifetime_ps": 6.0, "percent_of_heat": 5.4}, {"branch": 2, "at": "q = (0, 1/5, 1/5)", "equivalent_wavevectors": 4, "frequency_cm-1": 31, "speed_km_per_s": 2.4, "lifetime_ps": 6.8, "percent_of_heat": 4.2}, {"branch": 1, "at": "q = (1/3, 0, −1/5)", "equivalent_wavevectors": 2, "frequency_cm-1": 23, "speed_km_per_s": 2.4, "lifetime_ps": 12, "percent_of_heat": 4.0}, {"branch": 2, "at": "q = (1/3, 1/5, 0)", "equivalent_wavevectors": 4, "frequency_cm-1": 30, "speed_km_per_s": 1.8, "lifetime_ps": 11, "percent_of_heat": 4.0}, {"branch": 1, "at": "q = (0, 0, 1/5)", "equivalent_wavevectors": 2, "frequency_cm-1": 15, "speed_km_per_s": 1.8, "lifetime_ps": 27, "percent_of_heat": 3.8}, {"branch": 3, "at": "q = (0, 1/5, 0)", "equivalent_wavevectors": 2, "frequency_cm-1": 32, "speed_km_per_s": 2.8, "lifetime_ps": 6.7, "percent_of_heat": 3.5}], "heat_capacity_weighted_anharmonic_linewidth_percent_of_frequency": 6.7, "that_linewidth_without_four_phonon_scattering_percent": 2.1, "cubic_forces_at_classical_thermal_displacements_percent_of_harmonic": 14, "four_phonon_percent_of_heat_carrying_phonons_scattering": 31, "tunnelling_percent_of_conductivity": 53}, "ground_state": {"method": "r²SCAN+rVV10", "program": "dft", "energy_above_hull_meV_per_atom": 112, "magnetic_order": "none"}, "notes_on_the_results": {"notes": ["The direction of the lowest principal value lies 27° from c.", "The conductivity would be 32% higher without four-phonon scattering, and unchanged in the relaxation-time approximation.", "Our own correction for the longest sound waves, which phono3py's mesh samples poorly, gives 10% of the conductivity.", "The grains' walls are taken to scatter every phonon. The conductivity in grains includes 0.63 W/(m K) of tunnelling, which was calculated again with the walls' scattering added to the modes' widths. The values by axis within one grain include tunnelling.", "Tunnelling isn't calculated again for the mean values without four-phonon scattering and with one isotope of each element, but is held at 0.63 W/(m K).", "By the fitted force constants, the lowest optical mode at Γ is 56 cm⁻¹, with 58% of its kinetic energy on U, 23% on O (12% on O1) and 10% on C; and the lowest mode of the waves that double the cell, at q = (1/2, 0, 0), is 28 cm⁻¹, moving the atoms mostly along c, with 53% of its kinetic energy on U, 30% on O and 13% on P. Under 40 cm⁻¹ the fit can be off by tens of cm⁻¹, and can hide a weak instability. A mode can be low because its atoms are heavy, so these shares needn't show which atom is held most loosely.", "At 300 K its phonons are strongly damped. Heat then also shifts their frequencies, which is left out, and can change the value by a third or more.", "The widths and the four-phonon share may be too high, and the conductivity too low, since the crystal has stiff bonds, with phonons up to 3192 cm⁻¹, and where such bonds swing, as in a molecular ion, this method can overstate four-phonon scattering.", "A separate calculation of its harmonic spectrum, by frozen waves, found no imaginary mode at its own wavevectors.", "The remaining notes are on the crystal's structure and ground state.", "Its volume ends 5% smaller than in the measured structure from which it began."]}, "run_times": {"this_property": ["Drawing of randomly displaced supercells: 11 s on 4 vCPUs (AMD EPYC).", "r²SCAN+rVV10 single point, 74 runs: from 12 s (174 atoms, 4 k-points) to 3.0 min (290 atoms, 9 k-points) on 16 vCPUs, summing to 77 min.", "r²SCAN DFPT permittivity and Born charges with their ground state (58 atoms, 24 k-points, 96-point k-mesh for the field's response in a reduced basis): 5.7 min on 16 vCPUs (Intel Xeon).", "phono3py and FourPhonon, phonon Boltzmann transport with three-phonon scattering and randomly sampled four-phonon processes, after a fit of force constants to given forces (58 atoms, 75 three-phonon q-points): 33 min on 32 vCPUs (AMD EPYC).", "Together these used 40 vCPU-hours."]}}